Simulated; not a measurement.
{"material": "amorphous La₀.₇Zr₀.₃O₁.₆₅ on Si₃Ge", "family": "amorphous insulators on silicon, germanium and other cubic channels", "design": {"channel": "Si3Ge", "host": "La", "guest": "Zr", "share": 0.3, "nitrogen": 0}, "what": "one cell of amorphous La₀.₇Zr₀.₃O₁.₆₅", "formula": "La26Zr11O61", "method": "Quenched from the melt with the learned potential PET-MAD, which also gave the vibrations, and relaxed with its cell in r²SCAN (our DFT code). The gap with vibrations is from one snapshot, so its difference from the gap at rest is noisy. A gap is at Γ. It passes over one filled level for every 20 anions, and up to as many empty ones that are spread over fewer than ten atoms. The optical permittivity is from r²SCAN in VASP.", "check_against_measurements": {"summary": "This method failed its check, against internal photoemission from one group on 12 channels and photoemission from seven groups on silicon. Between channels, a change in the insulator's conduction edge over the channel's valence edge was 0.68 eV off (root mean square), where 0.5 was allowed and predicting no change gives 0.70. A change of insulator was 0.69 eV off for electrons, against 0.64, and 0.87 for holes, against 0.92. Without silica, both were about twice as far off as predicting no change. Against internal photoemission, the conduction edges of insulators other than silica lay 0.5 eV too low on silicon, on average, and 0.5 eV too high on germanium. Barriers for holes were 0.7 eV too high on average, and Al₂O₃'s and HfO₂'s on silicon 0.9 to 2.3 eV too high. Nine of the alloy channels weren't compared, SiGe among them. The channel's gap, which the barrier for electrons subtracts, is unchecked, as are the density, the permittivity and the bonds.", "properties": {}}, "caveats": ["By our own rule, a cell is partly crystallised if its cations' strongest Bragg peak is over half a perfect crystal's. Glassy ones have 0.15 to 0.4 of it, and some lie between.", "The hybrid's gaps of these glasses can miss those of real films by about 2 eV either way. Silica's is 9.9 eV against a measured 8.9 (Afanas'ev and Stesmans, 2000)."], "quench_ps": 13.8, "partly_crystallised": false, "density_g_cm3": 5.973, "optical_permittivity_zz": 4.395, "gap_ev": {"r2scan": 4.215, "hse06": 5.218, "dielectric_dependent_pbe0": 5.769, "dielectric_dependent_pbe0_with_vibrations": 5.26}, "cations": {"La": {"anions_around": 6.692, "median_bond_angstrom": 2.49}, "Zr": {"anions_around": 5.818, "median_bond_angstrom": 2.089}}, "largest_force_left_ev_angstrom": 0.025, "structure_from_learned_potential": {"lattice_angstrom": [[11.566, 0.0, 0.0], [0.0, 11.566, 0.0], [0.0, 0.0, 11.566]], "sites_fractional": [["La", 0.0954, 0.5724, 0.5623], ["La", 0.1601, 0.6459, 0.0864], ["La", 0.9877, 0.7519, 0.8093], ["Zr", 0.0643, 0.9553, 0.0089], ["Zr", 0.4097, 0.8304, 0.0926], ["O", 0.8715, 0.3816, 0.1134], ["O", 0.662, 0.7296, 0.4531], ["La", 0.6498, 0.9843, 0.1445], ["O", 0.7507, 0.6309, 0.0674], ["O", 0.3143, 0.5534, 0.7703], ["O", 0.5566, 0.2686, 0.3505], ["O", 0.4967, 0.1468, 0.7939], ["O", 0.4668, 0.76, 0.2742], ["La", 0.8498, 0.1379, 0.9022], ["O", 0.143, 0.726, 0.4319], ["O", 0.2544, 0.4495, 0.4929], ["O", 0.1503, 0.8109, 0.9345], ["O", 0.2371, 0.4603, 0.019], ["Zr", 0.1106, 0.1426, 0.7548], ["O", 0.3699, 0.7024, 0.5109], ["Zr", 0.4182, 0.4961, 0.0048], ["O", 0.3093, 0.8937, 0.4102], ["La", 0.4114, 0.5314, 0.5941], ["O", 0.5836, 0.7995, 0.0577], ["La", 0.6922, 0.1139, 0.4625], ["O", 0.2719, 0.5812, 0.2459], ["La", 0.3847, 0.1276, 0.9861], ["La", 0.2178, 0.3886, 0.8284], ["O", 0.2573, 0.8034, 0.1859], ["O", 0.3214, 0.2304, 0.1763], ["O", 0.0722, 0.9471, 0.4399], ["O", 0.724, 0.4536, 0.3314], ["O", 0.4134, 0.3504, 0.9067], ["O", 0.4977, 0.5122, 0.3998], ["O", 0.9935, 0.171, 0.6068], ["Zr", 0.6187, 0.3969, 0.4694], ["La", 0.7679, 0.6571, 0.61], ["O", 0.6379, 0.5004, 0.6176], ["O", 0.9844, 0.6311, 0.9826], ["O", 0.4012, 0.9199, 0.9399], ["La", 0.8533, 0.4896, 0.942], ["O", 0.0813, 0.1534, 0.2876], ["O", 0.0271, 0.8848, 0.1709], ["O", 0.2203, 0.1921, 0.8868], ["La", 0.9225, 0.0443, 0.2613], ["La", 0.6781, 0.3174, 0.1758], ["La", 0.8932, 0.3445, 0.659], ["La", 0.3244, 0.7758, 0.8067], ["O", 0.3284, 0.1552, 0.4064], ["O", 0.1947, 0.0489, 0.0725], ["La", 0.5038, 0.8617, 0.4793], ["O", 0.0149, 0.0273, 0.8518], ["O", 0.1594, 0.7438, 0.6765], ["O", 0.122, 0.3811, 0.2692], ["O", 0.8008, 0.0441, 0.7099], ["O", 0.4168, 0.9928, 0.1668], ["La", 0.3951, 0.1371, 0.6105], ["La", 0.2109, 0.9923, 0.2699], ["Zr", 0.4512, 0.1436, 0.2753], ["O", 0.3747, 0.6729, 0.0022], ["O", 0.7408, 0.2907, 0.5383], ["O", 0.4912, 0.3222, 0.5895], ["O", 0.5582, 0.0171, 0.3436], ["O", 0.9142, 0.8187, 0.6212], ["La", 0.1359, 0.2582, 0.4596], ["Zr", 0.9335, 0.9946, 0.6043], ["La", 0.5749, 0.3425, 0.7806], ["Zr", 0.8807, 0.7474, 0.1019], ["O", 0.846, 0.9899, 0.4532], ["O", 0.7551, 0.1437, 0.252], ["O", 0.7939, 0.8424, 0.2234], ["O", 0.976, 0.6528, 0.2217], ["O", 0.2244, 0.2405, 0.656], ["O", 0.0009, 0.3969, 0.4947], ["O", 0.5722, 0.5268, 0.9102], ["O", 0.547, 0.7708, 0.7906], ["O", 0.0153, 0.2823, 0.8184], ["La", 0.6214, 0.6375, 0.2746], ["La", 0.9383, 0.4687, 0.3043], ["La", 0.339, 0.4096, 0.2994], ["Zr", 0.3033, 0.717, 0.3447], ["O", 0.9122, 0.6149, 0.4665], ["O", 0.7748, 0.6725, 0.8279], ["O", 0.9603, 0.542, 0.7212], ["O", 0.3458, 0.919, 0.645], ["O", 0.1142, 0.9882, 0.6575], ["O", 0.9618, 0.1053, 0.0691], ["La", 0.6056, 0.9765, 0.786], ["La", 0.9453, 0.7901, 0.3846], ["O", 0.5681, 0.0196, 0.5897], ["La", 0.1202, 0.2531, 0.114], ["O", 0.902, 0.8584, 0.9718], ["Zr", 0.1975, 0.8692, 0.5545], ["Zr", 0.6304, 0.6893, 0.9203], ["O", 0.687, 0.0402, 0.9572], ["O", 0.5498, 0.1741, 0.1241], ["O", 0.4987, 0.4622, 0.1496], ["O", 0.7647, 0.3254, 0.8392]]}, "structure_after_r2scan": {"lattice_angstrom": [[11.974, -0.1, 0.126], [-0.1, 11.68, -0.136], [0.126, -0.136, 11.116]], "sites_fractional": [["La", 0.1266, 0.5738, 0.5601], ["La", 0.1581, 0.6539, 0.0904], ["La", 0.9826, 0.7249, 0.8008], ["Zr", 0.0526, 0.946, 0.9927], ["Zr", 0.4162, 0.8266, 0.0882], ["O", 0.8992, 0.3642, 0.1262], ["O", 0.6453, 0.7269, 0.4452], ["La", 0.6501, 0.9715, 0.1522], ["O", 0.7577, 0.6276, 0.0732], ["O", 0.2726, 0.5749, 0.7302], ["O", 0.5733, 0.2583, 0.3483], ["O", 0.4878, 0.1555, 0.8102], ["O", 0.4613, 0.7593, 0.2664], ["La", 0.8404, 0.1378, 0.9023], ["O", 0.1423, 0.7421, 0.4312], ["O", 0.2623, 0.4381, 0.4792], ["O", 0.1393, 0.8043, 0.9238], ["O", 0.2448, 0.4711, 0.0278], ["Zr", 0.1128, 0.1581, 0.7612], ["O", 0.3677, 0.6866, 0.5027], ["Zr", 0.4121, 0.5135, 0.9872], ["O", 0.3054, 0.902, 0.4113], ["La", 0.411, 0.5115, 0.5898], ["O", 0.5842, 0.7853, 0.0529], ["La", 0.6882, 0.1166, 0.4812], ["O", 0.2492, 0.5869, 0.2594], ["La", 0.3725, 0.1246, 0.9888], ["La", 0.1929, 0.4148, 0.8273], ["O", 0.2621, 0.8076, 0.1783], ["O", 0.3164, 0.2162, 0.1786], ["O", 0.0568, 0.9545, 0.4923], ["O", 0.7246, 0.4538, 0.3191], ["O", 0.4015, 0.3951, 0.8525], ["O", 0.4997, 0.4937, 0.3932], ["O", 0.9991, 0.1729, 0.6151], ["Zr", 0.6243, 0.3939, 0.4633], ["La", 0.7387, 0.6697, 0.6126], ["O", 0.6264, 0.5009, 0.6162], ["O", 0.9886, 0.6228, 0.9944], ["O", 0.4164, 0.9161, 0.9294], ["La", 0.8801, 0.4635, 0.9482], ["O", 0.081, 0.1376, 0.2866], ["O", 0.0299, 0.8796, 0.1628], ["O", 0.2048, 0.2154, 0.9049], ["La", 0.9185, 0.0337, 0.2636], ["La", 0.6892, 0.2992, 0.1619], ["La", 0.91, 0.3524, 0.6526], ["La", 0.3044, 0.7739, 0.8003], ["O", 0.3341, 0.158, 0.4133], ["O", 0.1889, 0.0327, 0.0477], ["La", 0.4977, 0.8605, 0.4801], ["O", 0.0055, 0.0189, 0.8116], ["O", 0.1442, 0.7706, 0.672], ["O", 0.1189, 0.372, 0.2666], ["O", 0.783, 0.0741, 0.7036], ["O", 0.4127, 0.9909, 0.166], ["La", 0.3876, 0.1414, 0.6246], ["La", 0.2169, 0.9965, 0.2514], ["Zr", 0.4566, 0.1434, 0.2795], ["O", 0.3591, 0.6808, 0.9904], ["O", 0.7544, 0.3036, 0.5346], ["O", 0.506, 0.3074, 0.5884], ["O", 0.5572, 0.0184, 0.3458], ["O", 0.8894, 0.8304, 0.6399], ["La", 0.145, 0.2559, 0.4558], ["Zr", 0.9191, 0.0015, 0.6224], ["La", 0.5799, 0.3464, 0.7855], ["Zr", 0.8858, 0.7416, 0.1108], ["O", 0.8401, 0.998, 0.462], ["O", 0.7587, 0.1324, 0.2377], ["O", 0.8012, 0.8496, 0.2245], ["O", 0.9699, 0.6532, 0.2389], ["O", 0.2089, 0.2781, 0.6671], ["O", 0.0154, 0.3999, 0.4962], ["O", 0.5653, 0.5472, 0.8972], ["O", 0.6251, 0.7713, 0.7708], ["O", 0.994, 0.2893, 0.8449], ["La", 0.6077, 0.6237, 0.2635], ["La", 0.9376, 0.467, 0.3121], ["La", 0.3281, 0.4137, 0.2739], ["Zr", 0.2996, 0.7258, 0.3454], ["O", 0.9135, 0.6162, 0.4982], ["O", 0.7968, 0.6157, 0.8193], ["O", 0.0232, 0.5162, 0.7404], ["O", 0.362, 0.8939, 0.6484], ["O", 0.2046, 0.0458, 0.6621], ["O", 0.9613, 0.0901, 0.0574], ["La", 0.5875, 0.973, 0.7978], ["La", 0.95, 0.7854, 0.4131], ["O", 0.5562, 0.0232, 0.5969], ["La", 0.101, 0.2474, 0.1061], ["O", 0.9016, 0.8393, 0.9627], ["Zr", 0.201, 0.8926, 0.5607], ["Zr", 0.663, 0.68, 0.9178], ["O", 0.6919, 0.0273, 0.9625], ["O", 0.5422, 0.1752, 0.1185], ["O", 0.4862, 0.4755, 0.136], ["O", 0.7375, 0.3189, 0.9113]]}, "run_times": ["r²SCAN and HSE06 on the channel's crystal in our DFT code (8 atoms): 120 s on 16 vCPUs (Intel Xeon).", "melt, quench and vibrations of the glass with PET-MAD, 6 runs (98 atoms): 1,840 to 1,894 s each on 4 vCPUs (AMD EPYC).", "r²SCAN relaxation of the glass in our DFT code, 6 runs (98 atoms): 285 to 915 s each on 16 vCPUs (AMD EPYC, Intel Xeon).", "levels of the glass in our DFT code, once with HSE06 and twice with dielectric-dependent PBE0, 6 runs (98 atoms): 290 to 583 s each on 16 vCPUs (AMD EPYC).", "melt and quench of the insulator on the channel with PET-MAD, 10 runs (210 atoms): 434 to 1,147 s each on 16 vCPUs (AMD EPYC, Intel Xeon).", "r²SCAN relaxation of the stack in our DFT code, 10 runs (210 atoms): 219 to 472 s each on 16 vCPUs (AMD EPYC, Intel Xeon)."]}